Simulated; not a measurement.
{"formula": "CaBiO3", "space_group": "R3", "property": "phonon spectrum", "method": {"name": "harmonic phonons by finite displacements in r²SCAN", "program": "The DFT code for the forces and phonopy 4.13 for the dynamical matrices, with our own scripts for the force constants, their interpolation and the sums", "known_error": "In our tests of r²SCAN on insulators without moments, the highest optical frequency at Γ, without any longitudinal shift, was typically 1.3% from the measured one (91 crystals) and the entropy at 298 K 1.2% (62), with nine in ten within about 6 and 4%, but one soft polar mode was 30% too low. Those tests had phonopy's usual interpolation, and not this one, which hasn't been tested against measurement. It's least sure for the softest sound waves, which it can make too stiff or too soft, and so for the displacements, above all in layers, chains or molecules."}, "notes": ["The force constants are from frozen waves at 4 distinct wavevectors, on a superlattice that is at least 11 Å across.", "The LO–TO splitting is from Born charges and ε∞ found by perturbation theory with r²SCAN.", "The optical frequencies at Γ are without the shift of the longitudinal modes.", "The sums over the modes are given whether or not the crystal survives to each temperature, and leave out anharmonicity and thermal expansion.", "An instability between the calculated wavevectors could be missed, as could a weak one to a uniform strain.", "The Debye temperature is that of a Debye spectrum with the same mean frequency, and can lie far from the usual one, which rests on the sound waves.", "Wavevectors q are in the reciprocal axes of the conventional cell.", "The vibrations are calculated without spin–orbit coupling, which can shift them with such heavy atoms.", "The remaining notes are on the crystal's structure and ground state.", "The gap in r²SCAN is typically 20 to 30% too narrow, by our tests."], "structure": {"cell": {"a": 5.818, "c": 15.287}, "sites": [["Ca", "3a", 0, 0, 0], ["Ca", "3a", 0, 0, 0.494], ["Bi", "3a", 0, 0, 0.2181], ["Bi", "3a", 0, 0, 0.7081], ["O", "9b", 0.0443, 0.7081, 0.7734], ["O", "9b", 0.0612, 0.3761, 0.2813]], "relaxed_in": "r²SCAN", "starting_structure": "a calculated one from the Alexandria database"}, "values": {"has_imaginary_modes": false, "highest_frequency_cm-1": 571, "optical_frequencies_at_gamma_cm-1": [114, 126, 126, 181, 200, 200, 210, 210, 216, 232, 232, 252, 267, 267, 283, 316, 316, 328, 380, 380, 404, 418, 418, 455, 487, 487, 547], "highest_longitudinal_frequency_at_gamma_cm-1": 566, "frequencies_at_zone_boundary_cm-1": {"q = (1/2, 0, 1/2)": [62, 71, 77, 88, 102, 118, 160, 180, 183, 203, 215, 218, 225, 242, 252, 262, 285, 300, 303, 320, 338, 370, 382, 390, 404, 450, 490, 512, 546, 556], "q = (0, 0, 3/2)": [68, 68, 90, 95, 95, 98, 168, 185, 185, 209, 215, 215, 235, 243, 243, 267, 267, 303, 323, 323, 357, 357, 384, 384, 397, 431, 500, 500, 543, 563], "q = (0, 1/2, 1)": [70, 74, 79, 83, 94, 114, 150, 170, 174, 184, 199, 216, 231, 259, 269, 277, 285, 294, 316, 328, 353, 363, 373, 417, 426, 445, 461, 500, 555, 569]}, "dispersion_cm-1": {"(ζ, 0, 0)": {"ζ = 0": [0, 0, 0, 114, 126, 138, 181, 200, 201, 210, 211, 216, 232, 234, 252, 267, 275, 283, 316, 328, 351, 380, 404, 408, 418, 455, 467, 487, 547, 566], "ζ = 3/4*": [55, 64, 80, 96, 103, 113, 163, 179, 190, 197, 212, 221, 236, 248, 251, 267, 277, 289, 315, 332, 349, 362, 385, 398, 415, 441, 463, 507, 554, 560], "ζ = 3/2": [70, 74, 79, 83, 94, 114, 150, 170, 174, 184, 199, 216, 231, 259, 269, 277, 285, 294, 316, 328, 353, 363, 373, 417, 426, 445, 461, 500, 555, 569]}, "(ζ, ζ, 0)": {"ζ = 0": [0, 0, 0, 114, 126, 138, 181, 200, 201, 210, 211, 216, 232, 234, 252, 267, 275, 283, 316, 328, 351, 380, 404, 408, 418, 455, 467, 487, 547, 566], "ζ = 1/3*": [68, 71, 81, 88, 95, 109, 156, 170, 182, 193, 200, 231, 232, 251, 258, 277, 288, 299, 310, 326, 344, 363, 379, 387, 419, 455, 468, 507, 555, 559], "ζ = 1/2": [70, 74, 79, 83, 94, 114, 150, 170, 174, 184, 199, 216, 231, 259, 269, 277, 285, 294, 316, 328, 353, 363, 373, 417, 426, 445, 461, 500, 555, 569]}, "(0, 0, ζ)": {"ζ = 0": [0, 0, 0, 125, 126, 126, 182, 200, 200, 210, 210, 232, 232, 236, 267, 267, 275, 296, 316, 316, 355, 380, 380, 418, 418, 427, 487, 487, 547, 559], "ζ = 3/4*": [42, 46, 69, 109, 113, 118, 170, 189, 196, 212, 220, 220, 236, 238, 257, 265, 267, 301, 313, 329, 358, 377, 377, 393, 405, 429, 486, 503, 546, 561], "ζ = 3/2": [68, 68, 90, 95, 95, 98, 168, 185, 185, 209, 215, 215, 235, 243, 243, 267, 267, 303, 323, 323, 357, 357, 384, 384, 397, 431, 500, 500, 543, 563]}}, "density_of_states": {"bin_width_cm-1": 40, "percent_of_modes": [0, 8, 11, 2, 12, 11, 11, 9, 7, 9, 5, 6, 4, 4, 2]}, "mean_frequency_cm-1": 278, "mean_frequency_by_element_cm-1": {"Ca": 220, "Bi": 127, "O": 347}, "debye_temperature_of_the_mean_frequency_K": 533, "widest_gap_cm-1": 31, "branch_groups": [{"branches": 6, "range_cm-1": [0, 138], "kinetic_energy_percent": {"Bi": 77, "O": 13}}, {"branches": 22, "range_cm-1": [150, 512], "kinetic_energy_percent": {"O": 70, "Ca": 24}}, {"branches": 2, "range_cm-1": [543, 571], "kinetic_energy_percent": {"O": 96}}], "zero_point_energy_meV_per_atom": 51.6, "vibrational_free_energy_meV_per_atom": {"50 K": 51, "100 K": 49, "200 K": 37, "298 K": 17, "600 K": -85, "1000 K": -278}, "vibrational_entropy_J_per_K_mol_atoms": {"50 K": 2.0, "100 K": 6.6, "200 K": 16.2, "298 K": 24.0, "600 K": 39.8, "1000 K": 52.2}, "isochoric_heat_capacity_J_per_K_mol_atoms": {"50 K": 3.9, "100 K": 9.9, "200 K": 17.7, "298 K": 21.0, "600 K": 23.8, "1000 K": 24.5}, "isochoric_specific_heat_at_298_K_J_per_g_K": 0.354, "mean_on_site_force_constant_N_per_m": {"Ca": 128, "Bi": 299, "O": 128}, "rms_displacement_along_one_axis_at_298_K_Å": {"Ca": 0.085, "Bi": 0.071, "O": 0.095}, "rms_displacement_along_one_axis_at_0_K_Å": {"Ca": 0.048, "Bi": 0.029, "O": 0.061}, "rms_displacement_by_axis_at_298_K_Å": {"Ca": {"c": 0.09, "perpendicular to c": 0.083}, "Bi": {"c": 0.072, "perpendicular to c": 0.071}, "O": {"c": 0.101, "perpendicular to c": 0.092}}}, "ground_state": {"method": "r²SCAN", "program": "dft", "energy_above_hull_meV_per_atom": 20, "magnetic_order": "none"}, "notes_on_the_results": {"notes": ["For the interpolation, each force constant, apart from the dipoles' part, which is summed by Ewald's method, is shared among its pair's periodic images, with weights that fall as the seventh power of their distance, and the shares are then adjusted to meet Born and Huang's conditions of rotational invariance and zero stress. That leaves the modes at the superlattice's own wavevectors as they were calculated.", "The zone's boundary is listed only where a wave doubles the cell. The softest mode there has 67% of its kinetic energy on Bi, 22% on O and 12% on Ca. O moves furthest.", "The dispersion's lines are in the reciprocal axes of the conventional cell, and run from Γ up to the wave that doubles the primitive cell. A point with * is interpolated, which is least sure for the lowest branches, and can make a real mode imaginary, or an imaginary one real. At ζ = 0 the longitudinal modes have their shift for that direction.", "The remaining notes are on the crystal's structure and ground state.", "The crystal lies 20 meV per atom above another structure of this formula, one from OQMD in space group R3 too but with its atoms arranged differently."]}, "run_times": {"this_property": ["r²SCAN single point, 21 runs (10 atoms, 200 k-points): 19 to 32 s each on 4 vCPUs (AMD EPYC), summing to 9.9 min.", "r²SCAN single point, 72 runs (20 atoms, 100 k-points): 10 to 19 s each on 16 vCPUs (AMD EPYC), summing to 18 min.", "r²SCAN DFPT permittivity and Born charges with their ground state (10 atoms, 100 k-points, further k-points of its own for the field's response): 16 s on 16 vCPUs (AMD EPYC).", "phonopy, phonon spectrum and thermal properties from given force constants (10 atoms): 4 s on 4 vCPUs (AMD EPYC).", "phonopy, phonon spectrum and thermal properties from given force constants (10 atoms): 32 s on 1 vCPU (Intel Xeon).", "phonopy, phonon density of states from given force constants (10 atoms): 14 s on 1 vCPU (Intel Xeon).", "phonopy, phonon dispersion from given force constants (10 atoms): 1 s on 1 vCPU (Intel Xeon).", "Together these used 5.7 vCPU-hours."]}}